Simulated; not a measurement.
{"series": "on α-cristobalite SiO₂(101) with 4.9 single silanols per nm²: first BCl₃ binds at O–H and loses Cl as HCl; then H₂O replaces the grafted group's Cl with OH, releasing HCl (twice); and in this step a precursor of Si binds at the grafted group's O–H and loses NMe₂ as HNMe₂", "what_changes": "the rest of the precursor", "about": "These values are gathered from the members' own records, and the series may have further members that aren't given here. A pair of members is compared in the methods that have both. The methods disagree on it if two put it in opposite orders, each by more than any stated margin, and it's otherwise too close to tell if one is within that margin. Signs are counted likewise. A percentage is null where the mean size is within the margin. Agreement between methods doesn't show that they're right.", "quantities": [{"quantity": "the adsorption energy, in eV", "methods_and_checks": ["Plane-wave PAW DFT on slabs in VASP 6.6.1, with no zero-point terms. A learned potential proposed the structures, r²SCAN+rVV10 converged them, and any other method is a single point on those. This sort of step missed our check against measurements. Against 4 measured apparent activation energies, of silanes with silica's OH and of water with Al–CH₃, with zero-point terms added, r²SCAN+rVV10 was off by 0.27 eV on average (31% of their mean size), and too low in 2. On the same structures the error was 0.26 eV (30%) in HSE06-D3(BJ), 0.28 eV (33%) in rev-vdW-DF2, 0.48 eV (56%) in RPBE. Of 5 differences over 0.3 eV between those cases, r²SCAN+rVV10 had the right sign in 3, and was off by 0.45 eV (55%) on average. One reference was measured in supercritical CO₂, and one is our slope through two measured rates. No barrier of a metal precursor, or on a nitride, was checked. As a rough test of energies, one molecule's ligand exchanges in r²SCAN+rVV10 released this share of a whole cycle's measured heat, which includes the film's condensation: 72% for Al₂O₃. These checks, and any counts of repeated searches, are from calculations in our DFT code, another code. On our DFT code's structures for 81 cases, VASP's barriers and energies differed from that code's by a mean 0.016 eV in r²SCAN+rVV10 (1.4% of their mean size), by 0.009 eV or less in HSE06-D3(BJ) and RPBE (under 1%), and by 0.031 eV in rev-vdW-DF2 (3%). In the 38 quickest of 64 cases that were repeated whole, r²SCAN+rVV10's values differed by a median 0.013 eV (1%). But three of those searches ended with another path or site, and had values up to fourfold, or 1.5 eV, apart. RPBE has no dispersion term, so can put a state that dispersion binds, as it does a large adsorbed molecule, far too high. The methods' agreement is therefore also counted without it."], "members": [{"member": "SiH(NMe₂)₃", "note": "Its own record lists a doubt.", "r²SCAN+rVV10": -0.92, "HSE06-D3(BJ)": -0.87, "rev-vdW-DF2": -0.86, "RPBE": 0.11}, {"member": "SiMe₃(NMe₂)", "r²SCAN+rVV10": -1.01, "HSE06-D3(BJ)": -0.93, "rev-vdW-DF2": -0.96, "RPBE": 0.23}], "agreement": {"margin": 0.03, "all methods but RPBE": {"on_each_member's_sign": {"agree": 2, "disagree": 0}, "on_each_pair's_order": {"agree": 1, "disagree": 0}}, "all methods": {"on_each_member's_sign": {"agree": 0, "disagree": 2}, "on_each_pair's_order": {"agree": 0, "disagree": 1}}, "HSE06-D3(BJ) against r²SCAN+rVV10": {"on_each_member's_sign": {"agree": 2, "disagree": 0}, "on_each_pair's_order": {"agree": 1, "disagree": 0}, "mean_difference": 0.065, "mean_absolute_difference_as_percent_of_the_mean_size": 6.7, "mean_absolute_difference_in_changes_between_members_as_percent_of_their_mean_size": 33.3}, "rev-vdW-DF2 against r²SCAN+rVV10": {"on_each_member's_sign": {"agree": 2, "disagree": 0}, "on_each_pair's_order": {"agree": 1, "disagree": 0}, "mean_difference": 0.055, "mean_absolute_difference_as_percent_of_the_mean_size": 5.7, "mean_absolute_difference_in_changes_between_members_as_percent_of_their_mean_size": 11.1}, "RPBE against r²SCAN+rVV10": {"on_each_member's_sign": {"agree": 0, "disagree": 2}, "on_each_pair's_order": {"agree": 0, "disagree": 1}, "mean_difference": 1.14, "mean_absolute_difference_as_percent_of_the_mean_size": 117.6, "mean_absolute_difference_in_changes_between_members_as_percent_of_their_mean_size": 233.3}}}, {"quantity": "the reaction energy, in eV", "methods_and_checks": ["Plane-wave PAW DFT on slabs in VASP 6.6.1, with no zero-point terms. A learned potential proposed the structures, r²SCAN+rVV10 converged them, and any other method is a single point on those. This sort of step missed our check against measurements. Against 4 measured apparent activation energies, of silanes with silica's OH and of water with Al–CH₃, with zero-point terms added, r²SCAN+rVV10 was off by 0.27 eV on average (31% of their mean size), and too low in 2. On the same structures the error was 0.26 eV (30%) in HSE06-D3(BJ), 0.28 eV (33%) in rev-vdW-DF2, 0.48 eV (56%) in RPBE. Of 5 differences over 0.3 eV between those cases, r²SCAN+rVV10 had the right sign in 3, and was off by 0.45 eV (55%) on average. One reference was measured in supercritical CO₂, and one is our slope through two measured rates. No barrier of a metal precursor, or on a nitride, was checked. As a rough test of energies, one molecule's ligand exchanges in r²SCAN+rVV10 released this share of a whole cycle's measured heat, which includes the film's condensation: 72% for Al₂O₃. These checks, and any counts of repeated searches, are from calculations in our DFT code, another code. On our DFT code's structures for 81 cases, VASP's barriers and energies differed from that code's by a mean 0.016 eV in r²SCAN+rVV10 (1.4% of their mean size), by 0.009 eV or less in HSE06-D3(BJ) and RPBE (under 1%), and by 0.031 eV in rev-vdW-DF2 (3%). In the 38 quickest of 64 cases that were repeated whole, r²SCAN+rVV10's values differed by a median 0.013 eV (1%). But three of those searches ended with another path or site, and had values up to fourfold, or 1.5 eV, apart. RPBE has no dispersion term, so can put a state that dispersion binds, as it does a large adsorbed molecule, far too high. The methods' agreement is therefore also counted without it."], "members": [{"member": "SiH(NMe₂)₃", "note": "Its own record lists a doubt.", "r²SCAN+rVV10": -0.95, "HSE06-D3(BJ)": -0.95, "rev-vdW-DF2": -0.87, "RPBE": -0.21}, {"member": "SiMe₃(NMe₂)", "r²SCAN+rVV10": -0.79, "HSE06-D3(BJ)": -0.78, "rev-vdW-DF2": -0.73, "RPBE": -0.43}], "agreement": {"margin": 0.03, "all methods but RPBE": {"on_each_member's_sign": {"agree": 2, "disagree": 0}, "on_each_pair's_order": {"agree": 1, "disagree": 0}}, "all methods": {"on_each_member's_sign": {"agree": 2, "disagree": 0}, "on_each_pair's_order": {"agree": 0, "disagree": 1}}, "HSE06-D3(BJ) against r²SCAN+rVV10": {"on_each_member's_sign": {"agree": 2, "disagree": 0}, "on_each_pair's_order": {"agree": 1, "disagree": 0}, "mean_difference": 0.005, "mean_absolute_difference_as_percent_of_the_mean_size": 0.6, "mean_absolute_difference_in_changes_between_members_as_percent_of_their_mean_size": 6.3}, "rev-vdW-DF2 against r²SCAN+rVV10": {"on_each_member's_sign": {"agree": 2, "disagree": 0}, "on_each_pair's_order": {"agree": 1, "disagree": 0}, "mean_difference": 0.07, "mean_absolute_difference_as_percent_of_the_mean_size": 8.0, "mean_absolute_difference_in_changes_between_members_as_percent_of_their_mean_size": 12.5}, "RPBE against r²SCAN+rVV10": {"on_each_member's_sign": {"agree": 2, "disagree": 0}, "on_each_pair's_order": {"agree": 0, "disagree": 1}, "mean_difference": 0.55, "mean_absolute_difference_as_percent_of_the_mean_size": 63.2, "mean_absolute_difference_in_changes_between_members_as_percent_of_their_mean_size": 237.5}}}]}